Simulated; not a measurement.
{"material": "ZrO2 with Mg on 6.25% of the cation sites and compensating vacancies on 3.12% of the O sites, as a (001) film at -2% biaxial strain", "series": ["ZrO2 with n Mg on cation sites and n anion vacancies, in a cell of 32 formula units, as a (001) film at -2% strain: the number n changes", "Fluorite oxides with 2 Mg on cation sites and 2 anion vacancies, in a cell of 32 formula units, as a (001) film at -2% strain: the host changes", "ZrO2 with 2 X on cation sites and 2 anion vacancies, in a cell of 32 formula units, as a (001) film at -2% strain: the element X changes", "ZrO2 with 2 Mg on cation sites and 2 anion vacancies, in a cell of 32 formula units, as a (001) film: the strain changes"], "method": "Plane-wave PAW DFT in our DFT code, with static nuclei, in a neutral periodic cell of 32 formula units, Zr30Mg2O62. Structures were searched with the learned potential PET-MAD, which also proposed the steps, and relaxed on r²SCAN+rVV10's forces at the k-point (¼, ¼, ¼). Values in r²SCAN, PBEsol and LDA are each relaxed again in that functional, on its own lattice, and HSE06's are single points on the r²SCAN+rVV10 structures. Energies, gaps and charges are taken on four k-points that include Γ, after a search for lower electronic states, which also tries spin in the main method, and in the others if the gap is narrow. A gap is between the last filled and the first empty level there, a defect's included. The smooth cutoff is centred at 570 eV, or 510 eV in HSE06. The film is a bulk cell with no surfaces, whose plane is held at this strain from the same composition's stress-free polar phase (positive is tensile). It can stretch and shear out of that plane. The polar phase's long axis is a, its polar and spacer layers alternate along b, and its polar axis is c. Space groups are those of the pure oxides. Each phase was tested for a plateau by relaxing its atoms further, towards 0.001 eV/Å, and then its cell if they moved, and any fall of over 0.5 meV per formula unit was kept. The cations are in one fixed quasi-random arrangement. Coordinations are Hoppe's effective ones, with their weighted bond lengths. PET-MAD tried each compensating vacancy or guest anion on each site in turn, separately in each stress-free phase. With several such vacancies that reaches only a few of their arrangements, so a phase's lowest one may lie several to tens of meV per formula unit under the one that is given. The search for the tetragonal phase leans against forms in which Hf and Zr lose their eighth bond, and of two searches for a sevenfold phase, one that keeps it whole is preferred to one that half collapses. Each rival phase is clamped to the same plane, in the lowest of the orientations that fit it best. The polar phase has the film's named orientation, and is listed again in its own lowest one, which is the fair match for its rivals. Lattices are in the first one's axes. The orientations that are tried follow the pure phase's shape and symmetry, so with dopants or vacancies an untried one can lie lower. The other methods keep the main one's orientations, which needn't be their lowest, as the functionals differ in how far they favour a denser one. A phase that wasn't found may last in an orientation that fits less well. Two cells' levels are lined up by the mean electrostatic potential at their O atoms. There is no vibrational, surface or interface energy.", "known_errors": ["The checks against measurements give mean differences, for r²SCAN+rVV10 unless another method is named. Our marks were set beforehand. A value's is in brackets, and changes between compositions or stresses have to be within 50% of their size, with 80% going the right way.", "The polar phase's lattice constants, against measured ones of HfO2 with Ce, Y or Zr and of ZrO2: 0.6% off on 16 values (mark 1%). This met our marks.", "The HSE06 gap, against a film of Hf0.5Zr0.5O2: 6% too high on 1 value (mark 10%). This met our marks.", "The tetragonal phase's energy over the monoclinic's at 0 K, against the heats of that change in hot HfO2 and ZrO2: 28% too high on 2 values (mark 30%); the change is 98% off. This missed our marks.", "Whether the dopants with which one lab found a high remanent polarisation (Y, La, Sr, Ba, Nd, Sm and Er) favour polar over monoclinic HfO2, at 6.25%, more than those with a low one (Al, Ga, In, Mg, Co and Ni): 42 of 42 pairs go the right way. This met our marks. The order within either group wasn't tested.", "Which way HfO2's phases move with more Y, Sr, Ba, Mg or Ce, against experiment: 5 of 6 go the right way. This met our marks. The wrong one is Mg's.", "Other dopants weren't checked, nor the effects of vacancies or strain.", "VASP's r²SCAN+rVV10 differs by 6% on 23 energies (of 36 meV per formula unit on average).", "In undoped crystals, on 33 energies (of 47 meV per formula unit on average), the differences from the RPA are 6% for r²SCAN+rVV10, 33% for r²SCAN, 13% for PBEsol, 35% for LDA and 50% for HSE06.", "A doped cell's stress-free phases are searched twice, the second time harder. So a lower form may remain.", "Another quasi-random arrangement of the dopants changed 84 energies between phases by 24% on average, and 28 meV per formula unit at most."], "energy_over_the_monoclinic_phase_meV_per_formula_unit": {"antipolar orthorhombic (Pbca)": {"r²SCAN+rVV10": -13.0, "r²SCAN": 6.3, "PBEsol": 3.7, "HSE06": 19.7, "methods_agree_on_the_sign": "no among these, but there is no value in LDA"}, "tetragonal (P4₂/nmc)": {"r²SCAN+rVV10": -1.1, "r²SCAN": 20.7, "PBEsol": 13.3, "HSE06": 30.8, "methods_agree_on_the_sign": "too close to tell among these, but there is no value in LDA"}, "best-oriented polar": {"r²SCAN+rVV10": 2.7, "r²SCAN": 17.8, "PBEsol": 16.9, "HSE06": 27.7, "methods_agree_on_the_sign": "yes among these, but there is no value in LDA"}}, "lowest_of_these": {"r²SCAN+rVV10": "antipolar", "r²SCAN": "monoclinic", "PBEsol": "monoclinic", "HSE06": "monoclinic"}, "phases": {"polar orthorhombic (Pca2₁)": {"search": "PET-MAD relaxed 1 start, of which 0 kept this phase, and r²SCAN+rVV10 refined 1.", "not_found": "In r²SCAN+rVV10 it distorted past our own limits for counting it as that phase, or changed its variant. It ended 0.30 Å rms from the pure polar phase, with 3 atoms over 0.7 Å from its sites, and 36% of the way to the tetragonal phase. That end lies at +22.0 meV per formula unit from the monoclinic phase."}, "monoclinic (P2₁/c)": {"search": "PET-MAD relaxed 20 starts, of which 20 kept this phase, and r²SCAN+rVV10 refined 4.", "r²SCAN+rVV10": {"a_b_c_A": [5.134, 4.966, 5.383], "angles_deg": [97.8, 89.8, 90.0], "volume_per_cation_site_A3": 33.99, "by_element": {"Mg": {"coordination": 5.8, "bond_A": 2.093, "bader_charge_e": 1.76}, "Zr": {"coordination": 6.5, "bond_A": 2.116, "bader_charge_e": 2.67}, "O": {"coordination": 3.4, "bond_A": 2.116, "bader_charge_e": -1.35}}, "mean_stress_in_the_plane_GPa": -8.6}, "r²SCAN": {"a_b_c_A": [5.152, 4.976, 5.399], "angles_deg": [97.9, 89.8, 90.0]}, "PBEsol": {"a_b_c_A": [5.123, 4.955, 5.378], "angles_deg": [98.2, 89.8, 90.0]}, "gap_eV": {"r²SCAN+rVV10": 4.17, "r²SCAN": 4.21, "PBEsol": 3.7, "HSE06": 5.29}, "lowest_sites_found": [{"what": "anion vacancy", "bonded_sites": ["Mg", "Zr", "Zr"], "nearest_dopant_A": 2.0, "nearest_vacancy_A": 6.0}, {"what": "anion vacancy", "bonded_sites": ["Mg", "Zr", "Zr"], "nearest_dopant_A": 2.0, "nearest_vacancy_A": 6.0}]}, "antipolar orthorhombic (Pbca)": {"search": "PET-MAD relaxed 18 starts, of which 18 kept this phase, and r²SCAN+rVV10 refined 1.", "r²SCAN+rVV10": {"a_b_c_A": [5.134, 4.966, 5.24], "angles_deg": [89.6, 89.2, 90.0], "volume_per_cation_site_A3": 33.39, "by_element": {"Mg": {"coordination": 5.7, "bond_A": 2.121, "bader_charge_e": 1.77}, "Zr": {"coordination": 6.6, "bond_A": 2.139, "bader_charge_e": 2.68}, "O": {"coordination": 3.4, "bond_A": 2.138, "bader_charge_e": -1.35}}, "mean_stress_in_the_plane_GPa": -1.5}, "r²SCAN": {"a_b_c_A": [5.152, 4.976, 5.251], "angles_deg": [89.6, 89.2, 90.0]}, "PBEsol": {"a_b_c_A": [5.123, 4.955, 5.229], "angles_deg": [89.6, 89.2, 90.0]}, "gap_eV": {"r²SCAN+rVV10": 4.15, "r²SCAN": 4.17, "PBEsol": 3.66, "HSE06": 5.26}, "lowest_sites_found": [{"what": "anion vacancy", "bonded_sites": ["Mg", "Zr", "Zr"], "nearest_dopant_A": 2.1, "nearest_vacancy_A": 4.7}, {"what": "anion vacancy", "bonded_sites": ["Mg", "Zr", "Zr"], "nearest_dopant_A": 2.0, "nearest_vacancy_A": 4.7}]}, "tetragonal (P4₂/nmc)": {"search": "PET-MAD relaxed 18 starts, of which 18 kept this phase, and r²SCAN+rVV10 refined 2.", "r²SCAN+rVV10": {"a_b_c_A": [5.134, 4.966, 5.181], "angles_deg": [89.6, 90.3, 90.0], "volume_per_cation_site_A3": 33.02, "by_element": {"Mg": {"coordination": 5.0, "bond_A": 2.063, "bader_charge_e": 1.77}, "Zr": {"coordination": 6.7, "bond_A": 2.147, "bader_charge_e": 2.69}, "O": {"coordination": 3.4, "bond_A": 2.144, "bader_charge_e": -1.36}}, "mean_stress_in_the_plane_GPa": -3.0, "rms_shift_from_the_pure_phase_A": 0.17, "share_of_Hf_and_Zr_with_eight_bonds_of_those_that_vacancies_allow": 1}, "r²SCAN": {"a_b_c_A": [5.152, 4.976, 5.204], "angles_deg": [89.7, 90.2, 90.0]}, "PBEsol": {"a_b_c_A": [5.123, 4.955, 5.163], "angles_deg": [89.5, 90.3, 90.0]}, "gap_eV": {"r²SCAN+rVV10": 4.43, "r²SCAN": 4.46, "PBEsol": 3.92, "HSE06": 5.56}, "lowest_sites_found": [{"what": "anion vacancy", "bonded_sites": ["Mg", "Zr", "Zr", "Zr"], "nearest_dopant_A": 2.1, "nearest_vacancy_A": 5.6}, {"what": "anion vacancy", "bonded_sites": ["Mg", "Zr", "Zr", "Zr"], "nearest_dopant_A": 2.1, "nearest_vacancy_A": 5.6}]}, "best-oriented polar": {"search": "PET-MAD relaxed 18 starts, of which 18 kept this phase, and r²SCAN+rVV10 refined 2.", "r²SCAN+rVV10": {"a_b_c_A": [5.134, 4.966, 5.275], "angles_deg": [90.9, 89.8, 90.0], "volume_per_cation_site_A3": 33.62, "by_element": {"Mg": {"coordination": 5.4, "bond_A": 2.084, "bader_charge_e": 1.76}, "Zr": {"coordination": 6.5, "bond_A": 2.134, "bader_charge_e": 2.68}, "O": {"coordination": 3.4, "bond_A": 2.131, "bader_charge_e": -1.35}}, "mean_stress_in_the_plane_GPa": -2.4}, "r²SCAN": {"a_b_c_A": [5.152, 4.976, 5.29], "angles_deg": [90.9, 89.8, 90.0]}, "PBEsol": {"a_b_c_A": [5.123, 4.955, 5.263], "angles_deg": [90.9, 89.8, 90.0]}, "gap_eV": {"r²SCAN+rVV10": 4.11, "r²SCAN": 4.15, "PBEsol": 3.66, "HSE06": 5.22}}, "non-polar orthorhombic (Pbcn)": {"not_found": "It wasn't found without stress, so it wasn't tried as a film."}}, "r²SCAN+rVV10_structure_of_the_polar_start's_end": {"cell_A": [[10.268, 0.0, 0.0], [0.0, 9.932, 0.0], [0.029, -0.302, 10.318]], "fractional_positions": {"Mg": "0.0219 0.9938 0.0235; 0.2307 0.5366 0.2368", "Zr": "0.0185 0.0162 0.4993; 0.9864 0.2355 0.2416; 0.9858 0.2333 0.7711; 0.0163 0.5063 0.0008; 0.0000 0.5161 0.5036; 0.9858 0.7419 0.2546; 0.9935 0.7604 0.7694; 0.2390 0.0169 0.2575; 0.2325 0.0033 0.7569; 0.2375 0.2395 0.9939; 0.2738 0.2389 0.5222; 0.2330 0.5067 0.7330; 0.2613 0.7374 0.9933; 0.2605 0.7403 0.4974; 0.4987 0.0068 0.0183; 0.5165 0.0050 0.5074; 0.5066 0.2464 0.2720; 0.5052 0.2558 0.7631; 0.5098 0.5099 0.9930; 0.5113 0.5103 0.4874; 0.4787 0.7395 0.2479; 0.4826 0.7400 0.7471; 0.7411 0.0067 0.2523; 0.7296 0.0032 0.7631; 0.7551 0.2389 0.0056; 0.7691 0.2498 0.5105; 0.7325 0.5119 0.2433; 0.7394 0.5139 0.7433; 0.7659 0.7447 0.0005; 0.7646 0.7493 0.5067", "O": "0.1352 0.1336 0.1315; 0.1257 0.1648 0.3835; 0.1379 0.1474 0.6412; 0.1028 0.1229 0.8891; 0.1250 0.3880 0.1367; 0.1459 0.3993 0.5687; 0.1434 0.3707 0.8567; 0.1251 0.6573 0.1220; 0.1119 0.6231 0.3762; 0.1295 0.6491 0.6313; 0.1177 0.6227 0.8752; 0.0673 0.9136 0.2064; 0.1892 0.9160 0.4322; 0.0649 0.9129 0.6688; 0.1639 0.8781 0.9020; 0.3790 0.1522 0.1410; 0.3787 0.1069 0.3872; 0.3893 0.1096 0.6386; 0.3521 0.0986 0.8932; 0.3921 0.3625 0.4006; 0.3564 0.3535 0.6766; 0.4022 0.3487 0.9359; 0.3775 0.6024 0.1177; 0.3592 0.6131 0.3655; 0.3833 0.6055 0.6149; 0.3648 0.6013 0.8636; 0.3253 0.8618 0.1561; 0.4322 0.8411 0.4259; 0.3199 0.8407 0.6723; 0.4279 0.8402 0.9219; 0.6363 0.1409 0.1398; 0.6227 0.1412 0.3920; 0.6428 0.1420 0.6418; 0.5984 0.1345 0.8945; 0.5700 0.3974 0.1513; 0.6590 0.3881 0.3898; 0.6032 0.3882 0.6338; 0.6537 0.3836 0.8834; 0.6282 0.6426 0.1229; 0.6116 0.6428 0.3726; 0.6318 0.6392 0.6220; 0.6179 0.6403 0.8715; 0.5643 0.9133 0.1904; 0.6874 0.9116 0.4322; 0.5691 0.9022 0.6757; 0.6709 0.9085 0.9389; 0.8808 0.1031 0.1224; 0.8733 0.1121 0.3751; 0.8853 0.1124 0.6248; 0.8507 0.1217 0.8701; 0.8323 0.3486 0.1681; 0.9267 0.3539 0.4071; 0.8658 0.3679 0.6592; 0.9101 0.3504 0.9286; 0.8835 0.5997 0.1256; 0.8550 0.6099 0.3774; 0.8855 0.6187 0.6303; 0.8663 0.6055 0.8770; 0.8145 0.8326 0.1855; 0.9364 0.8412 0.4372; 0.8183 0.8421 0.6887; 0.9222 0.8487 0.9361"}}, "notes_on_the_results": {"doubts": ["In LDA the stress-free polar phase wasn't kept, so it has no film."]}, "run_times": ["one phase's search with PET-MAD, and its r²SCAN+rVV10 relaxations in our DFT code, 10 runs (94 atoms): 990 to 9,045 s each on 4 vCPUs (AMD EPYC).", "tighter r²SCAN+rVV10 relaxations of the phases in our DFT code, 5 runs (94 atoms): 48 to 329 s each on 8 vCPUs (AMD EPYC 9755, Intel Xeon).", "one phase's r²SCAN+rVV10 relaxations in our DFT code as a clamped film, with starts and steps from PET-MAD, 5 runs (94 atoms): 142 to 404 s each on 8 vCPUs (AMD EPYC, AMD EPYC 9755, Intel Xeon).", "r²SCAN+rVV10 single points in our DFT code, with a search for lower electronic states and Bader charges (94 atoms): 973 s on 8 vCPUs (AMD EPYC 9755).", "the phases, bands and saddle relaxed again in r²SCAN, in our DFT code, with steps from PET-MAD (94 atoms): 260 s on 8 vCPUs (AMD EPYC 9755).", "tighter r²SCAN relaxations of the phases in our DFT code (94 atoms): 166 s on 8 vCPUs (AMD EPYC 9755).", "r²SCAN single points in our DFT code, with a search for lower electronic states (94 atoms): 452 s on 8 vCPUs (AMD EPYC 9755).", "the phases, bands and saddle relaxed again in PBEsol, in our DFT code, with steps from PET-MAD (94 atoms): 151 s on 8 vCPUs (AMD EPYC 9755).", "tighter PBEsol relaxations of the phases in our DFT code (94 atoms): 122 s on 8 vCPUs (AMD EPYC 9755).", "PBEsol single points in our DFT code, with a search for lower electronic states (94 atoms): 63 s on 8 vCPUs (AMD EPYC 9755).", "the phases, bands and saddle relaxed again in LDA, in our DFT code, with steps from PET-MAD (94 atoms): 97 s on 8 vCPUs (AMD EPYC 9755).", "HSE06 single points in our DFT code, with a search for lower electronic states (94 atoms): 28 s on one H100."]}